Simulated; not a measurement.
{"property": "adsorption energy", "adsorbate": "C2H4", "adsorbate_name": "ethylene", "adsorbate_formula": "C2H4", "surface": "amorphous SiO₂ with 4.1 OH per nm²", "series": ["Adsorption of the C2 hydrocarbons on amorphous SiO₂ with 4.1 OH per nm², changing the order of the C–C bond", "Adsorption of C2H4 on hydroxylated amorphous oxides, changing the oxide", "Adsorption of C2H4 on hydroxylated SiO₂, changing its form and face", "Adsorption of C2H4 on the metals, nitrides and oxides that meet in selective deposition, changing the surface", "Adsorption of C2H4 on amorphous SiO₂, changing how the surface is ended"], "definition": "The energy of the slab with one adsorbate, less those of the relaxed clean slab and the free adsorbate, so that a negative one means binding. It has no zero-point, thermal or spin–orbit term.", "method": "Plane-wave PAW DFT, with a dipole correction and Gaussian smearing of 0.01 eV, extrapolated to none. r²SCAN+rVV10 relaxed the slabs at a cutoff of 570 eV with the Γ point. rev-vdW-DF2, RPBE-D3, HSE06-D3 and ωB97M-V are self-consistent single points on those structures, at 510 eV (570 for ωB97M-V). D3 is the dftd3 library's, with zero damping for RPBE and Becke–Johnson damping for HSE06. The free adsorbate is in a box, at Γ. The DFT code's cutoffs are the middle of a smooth edge, and its single points have its search for lower electronic states. The slab's runs have no spin, and that with the adsorbate was tested for a magnetic state.", "slab": "The slab was cut from a glass that the learned potential PET-MAD-S 1.6 quenched from the melt, and that r²SCAN+rVV10 relaxed to zero stress. Its lower part is held, and the cut bonds there are capped with H or OH. That potential chose which silanols to condense, and annealed the top, and r²SCAN+rVV10 then chose among several forms. Its cell has 60 O, 29 Si and 12 H, and one adsorbate on one side, which is 0.69 per nm².", "search": "The learned potential PET-MAD with D3 proposed poses from 80 starts and 48 further moves, and a second search proposed other sites for a product. DFT took a few steps in 12 trials, and went on to relax 4. The search was for the whole molecule, and didn't look for its reactions, whose products may lie much lower. Starts were put in contact, so a barrier may lie between the gas and a structure here.", "known_errors": "Against 14 measured energies of small molecules on hydroxylated silica, r²SCAN+rVV10 failed our check. It missed them by 0.51 eV on average (95% of their mean), mostly binding too strongly, and changes between like cases by 0.30 eV (326%). The other methods' errors in the energies were 83% in rev-vdW-DF2, 78% in RPBE-D3, 101% in HSE06-D3 and 93% in ωB97M-V. All but one of those cases set a powder against the best site of a small patch of glass, which has deep hollows and strained Si. They leave out additions across a Si–O bond, by a rule made after the first results. On quartz, the one crystal, r²SCAN+rVV10's error was 5%. In 76 adsorptions of molecules on silicon and, less often, its oxide and nitride, mostly weak ones, the mean differences from our values corrected to CCSD(T) were 8% (0.05 eV) for r²SCAN+rVV10, 10% for rev-vdW-DF2, 12% for ωB97M-V, 15% for RPBE-D3 and 17% for HSE06-D3. In 70 random cases, two searches that were at least as thorough as this one differed by over 0.05 eV in five (by up to 1.2 eV, or about 50%), and in a sixth only one of them found a minimum with the molecule whole. So a lower structure is missed in a few per cent or more. In 25 cases, 1.3 to 2 times the area moved the energy by 0.02 eV on average (1%), and 0.19 at most. In 27 cases on nine crystalline faces, a slab half as thick again moved it by 0.01 eV on average (1%) and 0.08 at most, but on rutile TiO₂(110) the thickness moved it by up to 0.3 eV (12%). ", "notes": ["This is one patch of 1.5 nm² of one glass, whose sites differ from each other and from other patches'. It has strained small rings, and hollows about 5 Å deep.", "The energies here count from a higher, metastable form."], "adsorption_energy_eV": {"r²SCAN+rVV10": -0.41, "rev-vdW-DF2": -0.38, "RPBE-D3": -0.43, "HSE06-D3": -0.46, "ωB97M-V": -0.41}, "agreement": "The 5 functionals agree on the sign. They span 0.08 eV, or 20% of r²SCAN+rVV10's value.", "lower_product_from_another_start": {"about": "So in r²SCAN+rVV10 the whole adsorbate is at best metastable. The barrier to this wasn't calculated and may be high, and other products may lie lower.", "binding": "1 of its C is bonded to 1 Si of the surface; 1 of its C is bonded to 1 O of the surface. It has gone into one of the slab's bonds. Within the slab 1 Si–O bond opened.", "energy_from_the_same_zero_eV": {"r²SCAN+rVV10": -0.5, "rev-vdW-DF2": -0.48, "RPBE-D3": -0.5, "HSE06-D3": -0.62, "ωB97M-V": -0.47}}, "in_r²SCAN+rVV10": {"geometry": {"about": "A bond here is a distance within 0.4 Å of the sum of two covalent radii, or 0.3 Å with H.", "binding": "No atom of it is within bonding distance of the surface, and it has no ordinary hydrogen bond.", "pair_that_comes_nearest_to_a_bond_ang": {"adsorbate C to surface H": 2.29}, "height_of_its_lowest_C_over_the_outermost_O_ang": -0.3, "its_most_changed_bonds_free_and_adsorbed_ang": {"C–C": [[1.325, 1.329]], "C–H": [[1.083, 1.084], [1.083, 1.084], [1.084, 1.084], [1.084, 1.084]]}, "largest_move_in_the_slab_but_for_H_ang": {"O": 0.2}, "shortest_distance_to_its_periodic_images_ang": 9.89}, "parts_of_the_energy_eV": {"straining_the_slab": 0.03, "straining_the_adsorbate": 0.0, "joining_the_two_in_those_shapes": -0.44}, "rVV10's_term_within_the_whole_eV": -0.15, "bader_charges_e": {"net_on_the_adsorbate's_atoms": 0.05}, "dipole_of_the_free_adsorbate_debye": 0.0, "shift_of_the_vacuum_level_on_adsorption_eV": -0.05, "vibrations": {"about": "Harmonic and unscaled. The slab is fixed. Modes against the surface are rough, and those under 100 cm⁻¹ aren't listed.", "free_per_cm": [3224, 3194, 3133, 3119, 1683, 1470, 1380, 1245, 1078, 973, 967, 831], "adsorbed_per_cm": [3225, 3198, 3131, 3121, 1666, 1463, 1369, 1235, 1085, 1004, 989, 818, 168, 110], "change_of_zero_point_energy_on_adsorption_eV": 0.04}, "other_relaxed_structures": [{"binding": "No atom of it is within bonding distance of the surface, and it has no ordinary hydrogen bond.", "energy_from_the_same_zero_eV": -0.33}], "structure": {"about": "In Å, from the slab's nearest atom, with z along the outward normal.", "cell_ang": [[12.048, 0.0, 0.0], [-0.184, 12.041, 0.0], [0.0, 0.0, 32.0]], "adsorbate": ["C 2.26 -0.42 0.18", "C 1.66 -1.58 -0.05", "H 2.67 0.18 -0.63", "H 2.40 -0.04 1.19", "H 1.28 -2.20 0.76", "H 1.53 -1.97 -1.05"], "nearest_atoms_of_the_slab": ["H 0.00 0.00 0.00", "O 2.09 2.39 -2.22", "H -1.17 -3.59 0.66", "O 1.81 -0.20 -3.29", "O -0.75 -3.99 -0.11", "O 2.07 -2.86 -3.71", "Si 1.29 1.35 -3.20", "O -0.80 0.54 -0.11", "Si 1.42 -1.47 -4.26", "O -1.20 -2.97 -2.52", "O 0.27 2.98 -0.52", "O -0.22 1.38 -2.60", "O -0.20 -1.51 -4.37", "Si 2.13 -4.49 -3.79", "Si -0.73 1.83 -1.10", "Si -1.65 -4.10 -1.45", "Si 1.29 3.68 -1.57"]}}, "orbital_levels_from_the_vacuum_eV": {"about": "A thin slab's edges differ from a thick crystal's, and may be those of either face. An empty level within 1.2 eV of the vacuum is left out.", "r²SCAN+rVV10": {"clean_slab_over_the_whole_zone": {"highest_filled": -8.15, "lowest_empty": -1.94}, "free_adsorbate": {"highest_filled": -6.95}, "with_the_adsorbate_on_the_mesh": {"highest_filled": -7.77, "lowest_empty": -1.84, "shares_of_those_on_the_adsorbate": [0.89, 0.03]}}, "HSE06": {"clean_slab_over_the_whole_zone": {"highest_filled": -9.09, "lowest_empty": -1.75}, "free_adsorbate": {"highest_filled": -7.51}, "with_the_adsorbate_on_the_mesh": {"highest_filled": -8.3, "lowest_empty": -1.63, "shares_of_those_on_the_adsorbate": [0.9, 0.03]}}}, "runs_below": "They are those on the slab with its adsorbate, and any that ran out of memory. The references' had like inputs, and are left out with their warnings. The first steps were stopped after six on purpose, which the DFT code can call a failure.", "run_times": ["search for poses with the learned potential PET-MAD-S 1.6.0 and D3 (107 atoms): 1,436 s on 16 vCPUs (AMD EPYC).", "r²SCAN+rVV10 first steps from several poses in the DFT code, 4 runs (107 atoms): 199 to 422 s each on 8 vCPUs (AMD EPYC).", "r²SCAN+rVV10 relaxation, 4 runs (107 atoms): 108 to 304 s each on 8 vCPUs (AMD EPYC).", "relaxations with a learned potential, and not DFT (107 atoms): 43 s on one shared H100.", "r²SCAN+rVV10 forces at displaced structures, for vibrations, in the DFT code (107 atoms): 1,402 s on 8 vCPUs (AMD EPYC).", "r²SCAN+rVV10 single point, 3 runs (107 atoms): 118 to 265 s each on 8 vCPUs (AMD EPYC).", "rev-vdW-DF2 and RPBE single points, 2 runs (107 atoms): 43 to 53 s each on 8 vCPUs (AMD EPYC).", "HSE06 single point, 2 runs (107 atoms): 12 to 14 s each on one H200.", "ωB97M-V single point, 2 runs (107 atoms): 18 to 24 s each on one H200."]}